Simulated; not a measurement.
{"formula": "GdRuCu", "space_group": "Imma", "property": "electric field gradients and quadrupole couplings", "method": {"name": "r²SCAN", "program": "dft", "known_error": "In our tests on 74 crystals, none a known magnet or with a U, 83 quadrupole couplings lay typically 10% from the measured ones, but small ones can be far off, and in four salts with nearly degenerate d orbitals Fe's Mössbauer splittings were mostly 1.6 to 3 times too large."}, "notes": ["The gradients are for atoms at rest. Vzz is the tensor's principal value of largest size. A coupling is the size of eQVzz/h, for the isotope's tabulated quadrupole moment Q (Stone, IAEA, INDC(NDS)-0833, 2021).", "Spin–orbit coupling is left out, which can move the gradients at and beside Gd. In our tests it moved some heavy elements' by next to nothing, and Bi's in Bi₂Se₃ by over half.", "The gradient at Gd is less sure than the known error says: in our tests on three metals, Gd's was 0.4 to 1.6 times the measured one.", "The gradients are those of the magnetic state, whose order, uneven filling of the orbitals or slight distortion can give a site a gradient or an asymmetry that the structure's symmetry forbids. Where it makes a site's atoms differ, the largest is given. An NQR line leaves out the hyperfine field of that order, which would split it.", "The remaining notes are on the crystal's structure and ground state.", "r²SCAN can choose the wrong magnetic order in a metal."], "caution": "Some of these results are doubtful; see the notes after them.", "values": {"sites": {"Gd": {"Vzz_1e21_V_per_m2": -1.99, "asymmetry": 0.57, "isotope": "155Gd", "quadrupole_coupling_size_MHz": 61.0, "highest_NQR_line_MHz": 32.1}, "Ru": {"Vzz_1e21_V_per_m2": -4.55, "asymmetry": 0.02, "isotope": "101Ru", "quadrupole_coupling_size_MHz": 50.6, "highest_NQR_line_MHz": 15.2}, "Cu": {"Vzz_1e21_V_per_m2": -5.48, "asymmetry": 0.1, "Vzz_axis": "at 52° to its shortest bond (to Cu)", "isotope": "63Cu", "quadrupole_coupling_size_MHz": 29.1, "highest_NQR_line_MHz": 14.6}}}, "structure": {"cell": {"a": 5.081, "b": 5.188, "c": 7.797}, "sites": [["Gd", "4e", 0, 0.25, 0.6278], ["Ru", "4a", 0, 0, 0], ["Cu", "4c", 0.25, 0.25, 0.25]], "relaxed_in": "r²SCAN", "starting_structure": "a guess, made by putting other elements into another crystal's structure, and relaxing or resizing it with learned potentials"}, "ground_state": {"method": "r²SCAN", "program": "dft", "energy_above_hull_meV_per_atom": 0, "magnetic_order": "ferromagnetic"}, "notes_on_the_results": {"notes": ["Among the atoms of Cu, Vzz lies along 2 different directions.", "By Löwdin's projections, Cu's d orbitals hold 9.67 electrons, and dxy + dx²−y² − (dxz + dyz)/2 − dz² is +0.03, with z along the axis of Vzz. These counts move charge from anions to cations, so they compare only between sites with like neighbours, and to about 0.03 electron. A positive imbalance makes Vzz more positive, but uneven p orbitals, which aren't counted, often outweigh it.", "At Gd and Ru, a coarser mesh of k-points may change the gradient by up to a quarter, or by 0.04 × 10²¹ V/m² where it is small."]}, "run_times": {"this_property": ["r²SCAN single point with electric field gradients, 2 runs (6 atoms, spin-polarised): 2.0 min (1,944 k-points) and 4.8 min (3,840 k-points) on 16 vCPUs (Intel Xeon).", "r²SCAN single point (6 atoms, 1,024 k-points, spin-polarised): 87 s on 16 vCPUs (Intel Xeon).", "Together these used 2.2 vCPU-hours."]}}